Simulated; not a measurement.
{"formula": "SrSeO3", "space_group": "P2_1/c", "property": "orbital make-up of the electronic states", "method": {"name": "r²SCAN, with Löwdin's projections of the states", "program": "our DFT code", "known_error": "In our tests on 61 crystals, our DFT code and VASP agreed within 0.05 eV on a centre and 1 point on a share nine times in ten, but another choice of orbitals often changes a share by 10 to 60% of itself, and typically moves a centre by 0.1 eV, or by 0.3 for an early metal's d and 0.7 for a metal's p."}, "notes": ["Our DFT code projects the states on free atoms' orbitals, made orthogonal by Löwdin's method, and our own script averages over energy, so counts and shares are approximate.", "A shell's centre is the mean energy of the middle 80% of its filled states, over all its element's atoms, and its marks are the means around their 10% and 90% points. Its count includes its share of the bonds, so a formally empty shell has one too.", "What a shell has below the lowest energy that is counted, as in the 2s bands of N, O and F, is left out, so its count can be short.", "Energies are from the valence-band top, and states are counted down to −12 eV. A shell may have gaps between its marks, so its centre is a mean and needn't be a level. Weight in a distant band can pull a mark far out, and the centre too.", "The shares of the highest filled and the lowest empty state are means over any states that are degenerate with them. Those within 0.3 eV can differ, since a flatter band nearby can outweigh that state.", "The rest of the states lies in shells that aren't named, such as most elements' outer s, or in no orbital, as between the atoms. Most metals' empty p shells aren't projected on, so their neighbours' counts and shares take in part of that weight.", "The empty d shell of Sr is projected on for the shares, and not for the counts.", "The d shell of Sr is wide enough to take in part of the neighbours' states, so its weight in the filled states can be too high.", "These states are calculated without spin–orbit coupling, which would split Se 4p.", "The remaining notes are on the crystal's structure and ground state.", "The gap in r²SCAN is typically 20 to 30% too narrow, by our tests."], "structure": {"cell": {"a": 6.674, "b": 7.106, "c": 8.47, "beta": 127.18}, "sites": [["Sr", "4e", 0.1515, 0.136, 0.3747], ["Se", "4e", 0.3524, 0.665, 0.5994], ["O", "4e", 0.0964, 0.6873, 0.984], ["O", "4e", 0.2206, 0.0195, 0.9421], ["O", "4e", 0.3869, 0.5929, 0.8055]], "relaxed_in": "r²SCAN", "starting_structure": "a calculated one from the Alexandria database"}, "values": {"filled_shells": {"Se 4p": {"electrons_per_atom": 2.1, "centre_eV": -4.61, "lower_mark_eV": -5.8, "upper_mark_eV": -1.3}, "O 2p": {"electrons_per_atom": 5.0, "centre_eV": -2.29, "lower_mark_eV": -5.4, "upper_mark_eV": -0.6}}, "shares_within_0.3_eV_of_the_valence_band_top_percent": {"O 2p": 74, "Se 4p": 11, "Sr 4d": 4, "the rest": 11}, "shares_within_0.3_eV_of_the_conduction_band_bottom_percent": {"Se 4p": 40, "O 2p": 19, "Sr 4d": 17, "the rest": 24}, "shares_of_the_highest_filled_state_percent": {"O 2p": 74, "Se 4p": 11, "Sr 4d": 3, "the rest": 11}, "shares_of_the_lowest_empty_state_percent": {"Sr 4d": 28, "Se 4p": 26, "O 2p": 15, "the rest": 31}}, "ground_state": {"method": "r²SCAN", "program": "our DFT code", "energy_above_hull_meV_per_atom": 5, "magnetic_order": "none"}, "notes_on_the_results": {"notes": ["The remaining notes are on the crystal's structure and ground state.", "The crystal lies 5 meV per atom above another structure of this formula, a measured one (COD 2213989) in space group P2_1/m."]}, "run_times": {"this_property": ["Our DFT code, r²SCAN single point with density of states, 2 runs (20 atoms, 4×4×4 k-mesh, 648-point k-mesh for the density of states): 53 to 77 s each on 16 vCPUs (Intel Xeon).", "Of these, the runs added for the analysis of the shells (methods run: r²SCAN) used 14 vCPU-minutes.", "Of these, the runs added for the analysis of the band edges (methods run: r²SCAN) used 21 vCPU-minutes.", "A calculation may also rest on runs that weren't added for it."]}}